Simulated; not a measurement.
{"formula": "Ba6AgN2", "space_group": "C2/m", "property": "orbital make-up of the electronic states", "method": {"name": "r²SCAN+rVV10, with Löwdin's projections of the states", "program": "our DFT code", "known_error": "In our tests on 61 crystals, our DFT code and VASP agreed within 0.05 eV on a centre and 1 point on a share nine times in ten, but another choice of orbitals often changes a share by 10 to 60% of itself, and typically moves a centre by 0.1 eV, or by 0.3 for an early metal's d and 0.7 for a metal's p."}, "notes": ["Our DFT code projects the states on free atoms' orbitals, made orthogonal by Löwdin's method, and our own script averages over energy, so counts and shares are approximate."], "caution": "Some of these results are doubtful; see the notes after them.", "values": {"filled_shells": null, "shares_at_the_fermi_level_percent": null}, "structure": {"cell": {"a": 14.727, "b": 5.312, "c": 10.129, "beta": 108.83}, "sites": [["Ba", "4i", 0.0701, 0, 0.7144], ["Ba", "4i", 0.3004, 0, 0.437], ["Ba", "4i", 0.3515, 0, 0.8735], ["Ag", "2a", 0, 0, 0], ["N", "4i", 0.2196, 0, 0.6451]], "relaxed_in": "r²SCAN+rVV10", "starting_structure": "a calculated one from the Alexandria database"}, "ground_state": {"method": "r²SCAN+rVV10", "program": "our DFT code", "energy_above_hull_meV_per_atom": 75, "magnetic_order": "ferromagnetic", "kind_of_order_is_decided_in_this_method": false}, "notes_on_the_results": {"notes": ["A run for this analysis departs from the ground state's: a moment differs by 0.28 μB. So one of the two isn't converged, or they are in different states. For that reason its figures, which follow, don't count as the crystal's values. Filled states per atom, of the shells that this analysis covers, with their centre, and in brackets their mean energies around the 10% and the 90% mark: Ba 5p, 6.0 electrons at −13.99 eV (−14.71 to −12.90); Ag 4d, 9.9 electrons at −4.95 eV (−5.03 to −4.89); N 2p, 4.7 electrons at −1.87 eV (−2.38 to −1.38). Energies are from the Fermi level, and states are counted down to −12 eV, or −17 for Ba 5p. A shell may have gaps between its marks, and a little weight in a distant band can pull either one far out.", "A run for this analysis departs from the ground state's: a moment differs by 0.28 μB. So one of the two isn't converged, or they are in different states. For that reason its figures, which follow, don't count as the crystal's values. States at the Fermi level, per eV and per atom of each element: Ba 5d 0.392, Ag 4d 0.006 and N 2p 0.057. So the states there are 66% Ba 5d, 3% N 2p and 31% in other orbitals. The d shell of Ba is wide enough to take in part of its neighbours' states, so its share can be too high. All the states, of both spins, per eV and atom: 0.398 at the Fermi level. Below it they average 0.696 over 0.3 eV and 0.467 over 1.5 eV, and above it 0.347 and 0.935. Within 1.5 eV of the Fermi level, and averaged over about 0.1 eV, that density is highest (1.58) at +0.95 eV. It is lowest (0.11) at −1.15 eV.", "The remaining notes are on the crystal's structure and ground state.", "The magnetic order is undecided, since no order with opposed spins was tried. DFT often gives a metal weak moments that the real one lacks, so this one's may not be real."]}, "run_times": {"this_property": ["Our DFT code, r²SCAN+rVV10 single point with density of states, 4 runs (9 atoms, 1,183-point k-mesh for the density of states, spin-polarised): from 3.5 min (196 k-points) to 7.6 min (726 k-points) on 16 vCPUs (Intel Xeon), summing to 19 min.", "Of these, the runs added for the analysis of the shells (methods run: r²SCAN+rVV10) used 3.3 vCPU-hours.", "Of these, the runs added for the analysis of the Fermi level (methods run: r²SCAN+rVV10) used 1.9 vCPU-hours.", "A calculation may also rest on runs that weren't added for it."]}}